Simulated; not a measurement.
{"formula": "ScV2Pd9", "space_group": "P4/mmm", "property": "electric field gradients and quadrupole couplings", "method": {"name": "r²SCAN", "program": "our DFT code", "known_error": "In our tests on 74 crystals, none a known magnet or with a U, 83 quadrupole couplings lay typically 10% from the measured ones, but small ones can be far off, and in four salts with nearly degenerate d orbitals Fe's Mössbauer splittings were mostly 1.6 to 3 times too large."}, "notes": ["The gradients are for atoms at rest. Vzz is the tensor's principal value of largest size. A coupling is the size of eQVzz/h, for the isotope's tabulated quadrupole moment Q (Stone, IAEA, INDC(NDS)-0833, 2021). A site's number counts its element's sites in the structure's order.", "The gradients are those of the magnetic state, whose order, uneven filling of the orbitals or slight distortion can give a site a gradient or an asymmetry that the structure's symmetry forbids. Where it makes a site's atoms differ, the largest is given. An NQR line leaves out the hyperfine field of that order, which would split it.", "The remaining notes are on the crystal's structure and ground state.", "r²SCAN can give a metal moments that are too large, or that the real one lacks, and can choose the wrong order."], "caution": "Some of these results are doubtful; see the notes after them.", "structure": {"cell": {"a": 3.897, "c": 11.811}, "sites": [["Sc", "1a", 0, 0, 0], ["V", "2g", 0, 0, 0.3332], ["Pd", "1c", 0.5, 0.5, 0], ["Pd", "2e", 0, 0.5, 0.5], ["Pd", "2h", 0.5, 0.5, 0.3364], ["Pd", "4i", 0, 0.5, 0.1736]], "relaxed_in": "r²SCAN", "starting_structure": "a calculated one from the Alexandria database"}, "values": {"sites": {"Sc": {"Vzz_1e21_V_per_m2": 0.31, "asymmetry": 0.0, "isotope": "45Sc", "quadrupole_coupling_size_MHz": 1.67, "highest_NQR_line_MHz": 0.359}, "V": {"Vzz_1e21_V_per_m2": -1.86, "asymmetry": 0.0, "Vzz_axis": "along c", "isotope": "51V", "quadrupole_coupling_size_MHz": 2.34, "highest_NQR_line_MHz": 0.501}, "Pd1": {"Vzz_1e21_V_per_m2": -9.73, "asymmetry": 0.0, "isotope": "105Pd", "quadrupole_coupling_size_MHz": 155, "highest_NQR_line_MHz": 46.6}, "Pd2": {"Vzz_1e21_V_per_m2": -5.85, "asymmetry": 0.26, "isotope": "105Pd", "quadrupole_coupling_size_MHz": 93.3, "highest_NQR_line_MHz": 27.6}, "Pd3": {"Vzz_1e21_V_per_m2": -7.59, "asymmetry": 0.0, "isotope": "105Pd", "quadrupole_coupling_size_MHz": 121, "highest_NQR_line_MHz": 36.4}, "Pd4": {"Vzz_1e21_V_per_m2": -7.71, "asymmetry": 0.04, "isotope": "105Pd", "quadrupole_coupling_size_MHz": 123, "highest_NQR_line_MHz": 36.9}}}, "ground_state": {"method": "r²SCAN", "program": "our DFT code", "energy_above_hull_meV_per_atom": 2, "magnetic_order": "antiferromagnetic"}, "notes_on_the_results": {"notes": ["At V, a coarser mesh of k-points changes the gradient by 6%.", "By Löwdin's projections, V's d orbitals hold 3.66 electrons, and dxy + dx²−y² − (dxz + dyz)/2 − dz² is −0.13, with z along the axis of Vzz. These counts move charge from anions to cations, so they compare only between sites with like neighbours, and to about 0.03 electron. A positive imbalance makes Vzz more positive, but uneven p orbitals, which aren't counted, often outweigh it.", "The gradient at Pd1, Pd2, Pd3 and Pd4 is what is left of large parts that cancel. In our repeats of gradients over 0.3 × 10²¹ V/m² that passed our other checks, our DFT code's and VASP's sizes differed by over a quarter at 3 of 36 sites of Pd and 12 of 55 of Pt.", "At Sc, Pd1, Pd2, Pd3 and Pd4, a coarser mesh of k-points may change the gradient by up to a quarter, or by 0.04 × 10²¹ V/m² where it is small."]}, "run_times": {"this_property": ["Our DFT code, r²SCAN single point with electric field gradients, 2 runs (24 atoms, spin-polarised): 58 s (243 k-points) and 4.1 min (512 k-points) on 16 vCPUs (AMD EPYC).", "Our DFT code, r²SCAN single point (24 atoms, 243 k-points, spin-polarised): 64 s on 16 vCPUs (AMD EPYC).", "Together these used 99 vCPU-minutes."]}}